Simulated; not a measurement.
{"formula": "Rb5Cl2F3", "space_group": "C2/m", "property": "band gap", "method": {"name": "HSE06, without phonons or spin–orbit coupling, but for the values that name the coupling", "program": "dft"}, "values": {"band_gap_eV": 6.56, "gap_type": "direct", "valence_top_at": "Γ", "conduction_bottom_at": "Γ", "least_direct_gap_eV": 6.56, "band_gap_with_spin_orbit_eV": 6.55}, "structure": {"cell": {"a": 14.809, "b": 4.268, "c": 10.551, "beta": 125.22}, "sites": [["Rb", "2a", 0, 0, 0], ["Rb", "4i", 0.0795, 0, 0.4111], ["Rb", "4i", 0.3059, 0, 0.1853], ["Cl", "4i", 0.3282, 0, 0.7311], ["F", "2d", 0, 0.5, 0.5], ["F", "4i", 0.1162, 0, 0.8766]], "relaxed_in": "r²SCAN+rVV10", "starting_structure": "a calculated one from the Alexandria database"}, "ground_state": {"method": "r²SCAN+rVV10", "program": "dft", "energy_above_hull_meV_per_atom": 25, "band_gap_eV": 5.67, "magnetic_order": "none"}, "notes_on_the_results": {"notes": ["The gap with spin–orbit coupling is HSE06's, less the 0.01 eV that the coupling takes from the gap in r²SCAN on this structure."], "on_the_method": {"known_error": "In our tests on 19 halides to which it gave over 6 eV, HSE06 was 2 eV narrower than the measured gap on average."}}, "run_times": {"this_property": ["HSE06 single point with band energies (10 atoms, 24 k-points, bands at 1 k-point): 10 s on 16 vCPUs (Intel Xeon).", "r²SCAN single point, 2 runs (10 atoms): 7 s (40 k-points) and 21 s (144 k-points) on 4 vCPUs (Intel Xeon).", "r²SCAN single point with band energies (10 atoms, 40 k-points, bands at 86 k-points): 7 s on 16 vCPUs (Intel Xeon).", "r²SCAN single point with band energies (10 atoms, 40 k-points, bands at 5 k-points): 12 s on 4 vCPUs (Intel Xeon).", "r²SCAN+SOC single point with band energies (10 atoms, 40 k-points, with a search for the band edges over many further k-points): 17 s on 16 vCPUs (Intel Xeon).", "Together these used 12 vCPU-minutes.", "Of these, the runs added for a study of the band edges with spin–orbit coupling (methods run: r²SCAN, r²SCAN+SOC) used 9.1 vCPU-minutes.", "A calculation may also rest on runs that weren't added for it."]}}